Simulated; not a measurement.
{"material": "amorphous Zr₀.₈Si₀.₂O₂ on 4H-SiC", "family": "amorphous insulators on GaN and silicon carbide", "design": {"channel": "4H-SiC", "host": "Zr", "guest": "Si", "share": 0.2, "nitrogen": 0}, "what": "one periodic stack of amorphous Zr₀.₈Si₀.₂O₂ and 4H-SiC(0001), with two interfaces", "formula": "Zr24C120H24O72Si126", "method": "Quenched from the melt with the learned potential PET-MAD, and partly relaxed in r²SCAN with the channel's inner planes held. The barriers use this stack's line-up, HSE06 edges for the channel, and dielectric-dependent PBE0 edges for the vibrating glass. The channel is two mirrored halves, whose backs are capped with hydrogen and face each other across a gap.", "check_against_measurements": {"summary": "Barriers for holes were compared with 18 photoemission values from three groups, mostly of simple oxides on GaN. A change of insulator within one group's values was 0.63 eV off, against 1.03 eV for predicting no change, but among the metal oxides alone it was hardly better than predicting no change. Barriers for electrons failed the same check (1.6 eV off, no better than no change), and oxynitrides, the interface's own dipole and the other properties are unchecked.", "properties": {"barrier for holes": {"bar": "missed, with an error in a change of 0.63 eV, where 0.5 was allowed and predicting no change gives 1.03", "least_change_taken_as_resolved": "0.65 eV"}}, "failed": {"barrier for electrons": "an error in a change of 1.63 eV, against a bar of 0.50 and 1.60 for predicting no change"}}, "known_limit": "Against 12 measured cases on GaN and SiC, ten of this method's conduction edges were within about 0.8 eV, as often high as low. MgO's was about 3 eV too low, and that of an oxide of Al and Ti 1.5 eV too high. So a change in the barrier for electrons between insulators was no better than predicting none.", "caveats": ["By our own rule, a cell is partly crystallised if its cations' strongest Bragg peak is over half a perfect crystal's. Glassy ones have 0.15 to 0.4 of it, and some lie between.", "The hybrid's gaps of these glasses can miss those of real films by about 2 eV either way. Silica's is 9.9 eV against a measured 8.9 (Afanas'ev and Stesmans, 2000), and MgO's barriers on GaN are 2.3 eV for holes and 0.1 for electrons, against a measured 1.2 and 2.8 (Supardan and colleagues, 2019)."], "quench_ps": 13.8, "partly_crystallised": false, "strongest_bragg_peak_of_the_cations": 0.275, "barriers_ev": {"electrons": 1.098, "holes": 1.865}, "r2scan_gap_at_one_k_point_ev": 3.032, "largest_force_left_ev_angstrom": 0.094, "structure_from_learned_potential": {"lattice_angstrom": [[9.228, 5.328, 0.0], [-9.228, 5.328, 0.0], [0.0, 0.0, 42.882]], "sites_fractional": [["Si", 0.9984, 0.4989, 0.6378], ["Si", 0.1708, 0.836, 0.6388], ["Si", 0.9984, 0.997, 0.6403], ["Si", 0.1618, 0.3322, 0.6402], ["Si", 0.3277, 0.664, 0.6415], ["Si", 0.3332, 0.1674, 0.6371], ["Si", 0.496, 0.5008, 0.6375], ["Si", 0.6683, 0.8345, 0.6416], ["Si", 0.5005, 0.0012, 0.6392], ["Si", 0.6654, 0.3339, 0.6385], ["Si", 0.8268, 0.6608, 0.6382], ["Si", 0.8324, 0.1647, 0.6397], ["C", 0.1664, 0.6681, 0.6247], ["C", 0.3348, 0.0005, 0.6235], ["C", 0.1643, 0.1659, 0.6253], ["C", 0.3285, 0.4998, 0.6247], ["C", 0.4988, 0.8321, 0.627], ["C", 0.4987, 0.3346, 0.6236], ["C", 0.6642, 0.6681, 0.6242], ["C", 0.8329, 0.9987, 0.6251], ["C", 0.6658, 0.1656, 0.625], ["C", 0.8321, 0.4987, 0.6236], ["C", 0.9996, 0.8304, 0.6255], ["C", 0.9971, 0.3314, 0.6243], ["Si", 0.167, 0.6672, 0.5805], ["Si", 0.3337, 0.9998, 0.5798], ["Si", 0.1657, 0.1667, 0.5807], ["Si", 0.332, 0.5001, 0.5806], ["Si", 0.4999, 0.8329, 0.5814], ["Si", 0.4998, 0.3337, 0.5799], ["Si", 0.6663, 0.6675, 0.5803], ["Si", 0.8332, 0.9996, 0.5809], ["Si", 0.6665, 0.1662, 0.5806], ["Si", 0.8331, 0.4998, 0.58], ["Si", 0.0, 0.8327, 0.5807], ["Si", 0.9994, 0.3326, 0.5804], ["C", 0.1667, 0.5, 0.5658], ["C", 0.3333, 0.8333, 0.5658], ["C", 0.1667, 1.0, 0.5658], ["C", 0.3333, 0.3333, 0.5658], ["C", 0.5, 0.6667, 0.5658], ["C", 0.5, 0.1667, 0.5658], ["C", 0.6667, 0.5, 0.5658], ["C", 0.8333, 0.8333, 0.5658], ["C", 0.6667, 1.0, 0.5658], ["C", 0.8333, 0.3333, 0.5658], ["C", 0.0, 0.6667, 0.5658], ["C", 0.0, 0.1667, 0.5658], ["Si", 0.1667, 0.5, 0.5216], ["Si", 0.3333, 0.8333, 0.5216], ["Si", 0.1667, 1.0, 0.5216], ["Si", 0.3333, 0.3333, 0.5216], ["Si", 0.5, 0.6667, 0.5216], ["Si", 0.5, 0.1667, 0.5216], ["Si", 0.6667, 0.5, 0.5216], ["Si", 0.8333, 0.8333, 0.5216], ["Si", 0.6667, 1.0, 0.5216], ["Si", 0.8333, 0.3333, 0.5216], ["Si", 0.0, 0.6667, 0.5216], ["Si", 0.0, 0.1667, 0.5216], ["C", 0.1667, 0.6667, 0.5069], ["C", 0.3333, 0.0, 0.5069], ["C", 0.1667, 0.1667, 0.5069], ["C", 0.3333, 0.5, 0.5069], ["C", 0.5, 0.8333, 0.5069], ["C", 0.5, 0.3333, 0.5069], ["C", 0.6667, 0.6667, 0.5069], ["C", 0.8333, 0.0, 0.5069], ["C", 0.6667, 0.1667, 0.5069], ["C", 0.8333, 0.5, 0.5069], ["C", 0.0, 0.8333, 0.5069], ["C", 0.0, 0.3333, 0.5069], ["Si", 0.1667, 0.6667, 0.4629], ["Si", 0.3333, 0.0, 0.4629], ["Si", 0.1667, 0.1667, 0.4629], ["Si", 0.3333, 0.5, 0.4629], ["Si", 0.5, 0.8333, 0.4629], ["Si", 0.5, 0.3333, 0.4629], ["Si", 0.6667, 0.6667, 0.4629], ["Si", 0.8333, 0.0, 0.4629], ["Si", 0.6667, 0.1667, 0.4629], ["Si", 0.8333, 0.5, 0.4629], ["Si", 0.0, 0.8333, 0.4629], ["Si", 0.0, 0.3333, 0.4629], ["C", 1.0, 0.5, 0.4484], ["C", 0.1667, 0.8333, 0.4484], ["C", 0.0, 0.0, 0.4484], ["C", 0.1667, 0.3333, 0.4484], ["C", 0.3333, 0.6667, 0.4484], ["C", 0.3333, 0.1667, 0.4484], ["C", 0.5, 0.5, 0.4484], ["C", 0.6667, 0.8333, 0.4484], ["C", 0.5, 1.0, 0.4484], ["C", 0.6667, 0.3333, 0.4484], ["C", 0.8333, 0.6667, 0.4484], ["C", 0.8333, 0.1667, 0.4484], ["Si", 1.0, 0.5, 0.4042], ["Si", 0.1667, 0.8333, 0.4042], ["Si", 0.0, 0.0, 0.4042], ["Si", 0.1667, 0.3333, 0.4042], ["Si", 0.3333, 0.6667, 0.4042], ["Si", 0.3333, 0.1667, 0.4042], ["Si", 0.5, 0.5, 0.4042], ["Si", 0.6667, 0.8333, 0.4042], ["Si", 0.5, 1.0, 0.4042], ["Si", 0.6667, 0.3333, 0.4042], ["Si", 0.8333, 0.6667, 0.4042], ["Si", 0.8333, 0.1667, 0.4042], ["C", 0.1667, 0.6667, 0.3895], ["C", 0.3333, 0.0, 0.3895], ["C", 0.1667, 0.1667, 0.3895], ["C", 0.3333, 0.5, 0.3895], ["C", 0.5, 0.8333, 0.3895], ["C", 0.5, 0.3333, 0.3895], ["C", 0.6667, 0.6667, 0.3895], ["C", 0.8333, 0.0, 0.3895], ["C", 0.6667, 0.1667, 0.3895], ["C", 0.8333, 0.5, 0.3895], ["C", 0.0, 0.8333, 0.3895], ["C", 0.0, 0.3333, 0.3895], ["H", 0.1667, 0.6667, 0.3645], ["H", 0.3333, 0.0, 0.3645], ["H", 0.1667, 0.1667, 0.3645], ["H", 0.3333, 0.5, 0.3645], ["H", 0.5, 0.8333, 0.3645], ["H", 0.5, 0.3333, 0.3645], ["H", 0.6667, 0.6667, 0.3645], ["H", 0.8333, 0.0, 0.3645], ["H", 0.6667, 0.1667, 0.3645], ["H", 0.8333, 0.5, 0.3645], ["H", 0.0, 0.8333, 0.3645], ["H", 0.0, 0.3333, 0.3645], ["Si", 0.0056, 0.5027, 0.9997], ["Si", 0.1749, 0.8366, 0.9988], ["Si", 0.0062, 0.0043, 0.0001], ["Si", 0.1714, 0.3346, 0.0021], ["Si", 0.337, 0.6693, 0.999], ["Si", 0.3379, 0.17, 0.9981], ["Si", 0.506, 0.5038, 0.0004], ["Si", 0.6706, 0.8413, 0.9998], ["Si", 0.5044, 0.0039, 0.9987], ["Si", 0.6684, 0.3334, 0.0005], ["Si", 0.8359, 0.6721, 0.9993], ["Si", 0.8403, 0.1754, 0.002], ["C", 0.1707, 0.6696, 0.0141], ["C", 0.3382, 0.004, 0.0136], ["C", 0.1723, 0.1673, 0.0152], ["C", 0.3385, 0.5042, 0.0143], ["C", 0.5022, 0.8368, 0.014], ["C", 0.5024, 0.3346, 0.0146], ["C", 0.6709, 0.6733, 0.0143], ["C", 0.8391, 0.0051, 0.0144], ["C", 0.6692, 0.168, 0.0151], ["C", 0.8364, 0.5032, 0.0132], ["C", 0.0057, 0.836, 0.0134], ["C", 0.006, 0.3391, 0.0161], ["Si", 0.1674, 0.6672, 0.0584], ["Si", 0.3342, 0.0009, 0.0581], ["Si", 0.168, 0.1663, 0.0589], ["Si", 0.3344, 0.5012, 0.0586], ["Si", 0.5001, 0.8339, 0.0583], ["Si", 0.4998, 0.3329, 0.0586], ["Si", 0.6674, 0.668, 0.0585], ["Si", 0.8343, 0.0006, 0.0587], ["Si", 0.6664, 0.1665, 0.0589], ["Si", 0.8338, 0.5007, 0.0582], ["Si", 0.0012, 0.8338, 0.0582], ["Si", 0.0009, 0.3346, 0.0594], ["C", 0.1667, 0.5, 0.0733], ["C", 0.3333, 0.8333, 0.0733], ["C", 0.1667, 1.0, 0.0733], ["C", 0.3333, 0.3333, 0.0733], ["C", 0.5, 0.6667, 0.0733], ["C", 0.5, 0.1667, 0.0733], ["C", 0.6667, 0.5, 0.0733], ["C", 0.8333, 0.8333, 0.0733], ["C", 0.6667, 1.0, 0.0733], ["C", 0.8333, 0.3333, 0.0733], ["C", 0.0, 0.6667, 0.0733], ["C", 0.0, 0.1667, 0.0733], ["Si", 0.1667, 0.5, 0.1174], ["Si", 0.3333, 0.8333, 0.1174], ["Si", 0.1667, 1.0, 0.1174], ["Si", 0.3333, 0.3333, 0.1174], ["Si", 0.5, 0.6667, 0.1174], ["Si", 0.5, 0.1667, 0.1174], ["Si", 0.6667, 0.5, 0.1174], ["Si", 0.8333, 0.8333, 0.1174], ["Si", 0.6667, 1.0, 0.1174], ["Si", 0.8333, 0.3333, 0.1174], ["Si", 0.0, 0.6667, 0.1174], ["Si", 0.0, 0.1667, 0.1174], ["C", 0.1667, 0.6667, 0.1321], ["C", 0.3333, 0.0, 0.1321], ["C", 0.1667, 0.1667, 0.1321], ["C", 0.3333, 0.5, 0.1321], ["C", 0.5, 0.8333, 0.1321], ["C", 0.5, 0.3333, 0.1321], ["C", 0.6667, 0.6667, 0.1321], ["C", 0.8333, 0.0, 0.1321], ["C", 0.6667, 0.1667, 0.1321], ["C", 0.8333, 0.5, 0.1321], ["C", 0.0, 0.8333, 0.1321], ["C", 0.0, 0.3333, 0.1321], ["Si", 0.1667, 0.6667, 0.1762], ["Si", 0.3333, 0.0, 0.1762], ["Si", 0.1667, 0.1667, 0.1762], ["Si", 0.3333, 0.5, 0.1762], ["Si", 0.5, 0.8333, 0.1762], ["Si", 0.5, 0.3333, 0.1762], ["Si", 0.6667, 0.6667, 0.1762], ["Si", 0.8333, 0.0, 0.1762], ["Si", 0.6667, 0.1667, 0.1762], ["Si", 0.8333, 0.5, 0.1762], ["Si", 0.0, 0.8333, 0.1762], ["Si", 0.0, 0.3333, 0.1762], ["C", 1.0, 0.5, 0.1907], ["C", 0.1667, 0.8333, 0.1907], ["C", 0.0, 0.0, 0.1907], ["C", 0.1667, 0.3333, 0.1907], ["C", 0.3333, 0.6667, 0.1907], ["C", 0.3333, 0.1667, 0.1907], ["C", 0.5, 0.5, 0.1907], ["C", 0.6667, 0.8333, 0.1907], ["C", 0.5, 1.0, 0.1907], ["C", 0.6667, 0.3333, 0.1907], ["C", 0.8333, 0.6667, 0.1907], ["C", 0.8333, 0.1667, 0.1907], ["Si", 1.0, 0.5, 0.2349], ["Si", 0.1667, 0.8333, 0.2349], ["Si", 0.0, 0.0, 0.2349], ["Si", 0.1667, 0.3333, 0.2349], ["Si", 0.3333, 0.6667, 0.2349], ["Si", 0.3333, 0.1667, 0.2349], ["Si", 0.5, 0.5, 0.2349], ["Si", 0.6667, 0.8333, 0.2349], ["Si", 0.5, 1.0, 0.2349], ["Si", 0.6667, 0.3333, 0.2349], ["Si", 0.8333, 0.6667, 0.2349], ["Si", 0.8333, 0.1667, 0.2349], ["C", 0.1667, 0.6667, 0.2496], ["C", 0.3333, 0.0, 0.2496], ["C", 0.1667, 0.1667, 0.2496], ["C", 0.3333, 0.5, 0.2496], ["C", 0.5, 0.8333, 0.2496], ["C", 0.5, 0.3333, 0.2496], ["C", 0.6667, 0.6667, 0.2496], ["C", 0.8333, 0.0, 0.2496], ["C", 0.6667, 0.1667, 0.2496], ["C", 0.8333, 0.5, 0.2496], ["C", 0.0, 0.8333, 0.2496], ["C", 0.0, 0.3333, 0.2496], ["H", 0.1667, 0.6667, 0.2745], ["H", 0.3333, 0.0, 0.2745], ["H", 0.1667, 0.1667, 0.2745], ["H", 0.3333, 0.5, 0.2745], ["H", 0.5, 0.8333, 0.2745], ["H", 0.5, 0.3333, 0.2745], ["H", 0.6667, 0.6667, 0.2745], ["H", 0.8333, 0.0, 0.2745], ["H", 0.6667, 0.1667, 0.2745], ["H", 0.8333, 0.5, 0.2745], ["H", 0.0, 0.8333, 0.2745], ["H", 0.0, 0.3333, 0.2745], ["O", 0.1112, 0.6415, 0.908], ["Zr", 0.5994, 0.713, 0.7697], ["Zr", 0.6797, 0.1723, 0.9319], ["O", 0.613, 0.6598, 0.8478], ["Zr", 0.8498, 0.8142, 0.7069], ["Si", 0.818, 0.6993, 0.9242], ["O", 0.6728, 0.8613, 0.9619], ["Zr", 0.8003, 0.4082, 0.7696], ["O", 0.1947, 0.8475, 0.9602], ["O", 0.7852, 0.9204, 0.7385], ["O", 0.4714, 0.7385, 0.8065], ["Zr", 0.4188, 0.2121, 0.762], ["O", 0.8071, 0.0628, 0.9164], ["O", 0.1094, 0.3997, 0.9142], ["O", 0.3974, 0.4069, 0.9032], ["O", 0.8287, 0.1605, 0.6779], ["O", 0.9767, 0.4805, 0.8547], ["O", 0.8759, 0.6611, 0.8558], ["O", 0.5573, 0.5285, 0.7933], ["O", 0.6619, 0.3423, 0.6758], ["Zr", 0.9746, 0.0492, 0.7714], ["O", 0.8491, 0.1962, 0.9643], ["O", 0.3454, 0.1511, 0.851], ["O", 0.522, 0.9055, 0.7552], ["O", 0.3551, 0.0477, 0.7288], ["O", 0.4872, 0.4994, 0.6758], ["O", 0.4885, 0.0063, 0.6795], ["O", 0.1626, 0.3176, 0.965], ["O", 0.9705, 0.116, 0.8145], ["Si", 0.6896, 0.8942, 0.9248], ["O", 0.9976, 0.745, 0.7229], ["O", 0.2023, 0.7636, 0.8268], ["Si", 0.0308, 0.7569, 0.7611], ["O", 0.6044, 0.408, 0.8458], ["O", 0.8338, 0.6849, 0.9614], ["O", 0.2674, 0.916, 0.8983], ["O", 0.1828, 0.7489, 0.7588], ["O", 0.4583, 0.6491, 0.7354], ["Zr", 0.3288, 0.7905, 0.9242], ["O", 0.6804, 0.8436, 0.6802], ["Zr", 0.0221, 0.1877, 0.9338], ["O", 0.9099, 0.3343, 0.7931], ["O", 0.8588, 0.3721, 0.9125], ["O", 0.7248, 0.5334, 0.9113], ["O", 0.0507, 0.9137, 0.7684], ["O", 0.9218, 0.4665, 0.7302], ["O", 0.015, 0.0126, 0.9613], ["O", 0.9066, 0.6227, 0.7807], ["O", 0.5127, 0.0112, 0.9598], ["O", 0.0345, 0.1952, 0.7385], ["Zr", 0.187, 0.1713, 0.8333], ["O", 0.2071, 0.8574, 0.6786], ["O", 0.3531, 0.6715, 0.8818], ["Zr", 0.1632, 0.9833, 0.928], ["O", 0.7668, 0.177, 0.7364], ["O", 0.3819, 0.0418, 0.7924], ["Zr", 0.5136, 0.3619, 0.9309], ["O", 0.7046, 0.6398, 0.7343], ["Zr", 0.5332, 0.8112, 0.8527], ["Zr", 0.6194, 0.4577, 0.7072], ["O", 0.3614, 0.419, 0.839], ["Si", 0.0227, 0.484, 0.9246], ["O", 0.3085, 0.6532, 0.6798], ["Si", 0.3438, 0.0181, 0.6926], ["Zr", 0.8405, 0.8341, 0.8392], ["O", 0.3364, 0.6794, 0.9606], ["Zr", 0.7815, 0.4429, 0.8721], ["O", 0.1037, 0.2919, 0.8571], ["O", 0.728, 0.7763, 0.9116], ["Zr", 0.3613, 0.8472, 0.7917], ["O", 0.518, 0.4991, 0.963], ["O", 0.7282, 0.2388, 0.8516], ["O", 0.0045, 0.5018, 0.6757], ["O", 0.5762, 0.2377, 0.904], ["O", 0.6219, 0.3278, 0.7391], ["O", 0.4064, 0.3588, 0.729], ["O", 0.7454, 0.9373, 0.8566], ["Zr", 0.6473, 0.9876, 0.719], ["O", 0.793, 0.8429, 0.7951], ["Zr", 0.5162, 0.1625, 0.8324], ["Zr", 0.9608, 0.3009, 0.7132], ["O", 0.5982, 0.2855, 0.7937], ["Zr", 0.2746, 0.4555, 0.88], ["Zr", 0.0964, 0.7632, 0.8626], ["Zr", 0.9248, 0.2828, 0.8354], ["O", 0.6583, 0.3174, 0.9622], ["O", 0.7987, 0.6456, 0.6762], ["O", 0.1324, 0.1305, 0.9065], ["O", 0.9895, 0.974, 0.6779], ["O", 0.9808, 0.8049, 0.911], ["O", 0.492, 0.9598, 0.8356], ["Si", 0.5346, 0.5008, 0.8306], ["O", 0.0142, 0.5055, 0.9616], ["O", 0.2364, 0.1938, 0.7879], ["O", 0.0615, 0.9378, 0.8462], ["O", 0.3406, 0.1711, 0.9586], ["Zr", 0.3294, 0.4816, 0.7099], ["O", 0.3367, 0.1494, 0.6752], ["Zr", 0.1202, 0.6398, 0.711], ["O", 0.1539, 0.3351, 0.6782], ["O", 0.1606, 0.4897, 0.7284], ["O", 0.5478, 0.8903, 0.9087]]}, "structure_after_r2scan": {"lattice_angstrom": [[9.228, 5.328, 0.0], [-9.228, 5.328, 0.0], [0.0, 0.0, 42.882]], "sites_fractional": [["Si", 0.9969, 0.4962, 0.6377], ["Si", 0.1687, 0.8336, 0.6385], ["Si", 0.9963, 0.9939, 0.6407], ["Si", 0.1611, 0.3294, 0.64], ["Si", 0.3272, 0.6621, 0.6411], ["Si", 0.332, 0.1651, 0.637], ["Si", 0.4957, 0.4982, 0.6374], ["Si", 0.6671, 0.8327, 0.642], ["Si", 0.4989, 0.9995, 0.6392], ["Si", 0.6649, 0.3322, 0.6383], ["Si", 0.8251, 0.6595, 0.6386], ["Si", 0.8306, 0.1623, 0.6394], ["C", 0.1651, 0.6659, 0.6247], ["C", 0.3333, 0.9984, 0.6234], ["C", 0.1629, 0.1631, 0.6254], ["C", 0.3283, 0.4977, 0.6248], ["C", 0.4977, 0.8308, 0.6271], ["C", 0.4977, 0.3322, 0.6235], ["C", 0.6628, 0.6663, 0.6243], ["C", 0.8319, 0.9967, 0.6251], ["C", 0.6644, 0.1639, 0.6248], ["C", 0.8315, 0.4978, 0.6238], ["C", 0.9981, 0.8284, 0.6256], ["C", 0.9964, 0.3294, 0.6242], ["Si", 0.1666, 0.6668, 0.5805], ["Si", 0.3335, 0.9994, 0.5798], ["Si", 0.1653, 0.166, 0.5808], ["Si", 0.3321, 0.4997, 0.5807], ["Si", 0.4999, 0.8326, 0.5814], ["Si", 0.4996, 0.3332, 0.5799], ["Si", 0.666, 0.6673, 0.5805], ["Si", 0.8331, 0.9991, 0.581], ["Si", 0.6662, 0.1659, 0.5805], ["Si", 0.8331, 0.4998, 0.5801], ["Si", 0.9996, 0.8322, 0.5808], ["Si", 0.9993, 0.3322, 0.5804], ["C", 0.1667, 0.5, 0.5658], ["C", 0.3333, 0.8333, 0.5658], ["C", 0.1667, 1.0, 0.5658], ["C", 0.3333, 0.3333, 0.5658], ["C", 0.5, 0.6667, 0.5658], ["C", 0.5, 0.1667, 0.5658], ["C", 0.6667, 0.5, 0.5658], ["C", 0.8333, 0.8333, 0.5658], ["C", 0.6667, 1.0, 0.5658], ["C", 0.8333, 0.3333, 0.5658], ["C", 0.0, 0.6667, 0.5658], ["C", 0.0, 0.1667, 0.5658], ["Si", 0.1667, 0.5, 0.5216], ["Si", 0.3333, 0.8333, 0.5216], ["Si", 0.1667, 1.0, 0.5216], ["Si", 0.3333, 0.3333, 0.5216], ["Si", 0.5, 0.6667, 0.5216], ["Si", 0.5, 0.1667, 0.5216], ["Si", 0.6667, 0.5, 0.5216], ["Si", 0.8333, 0.8333, 0.5216], ["Si", 0.6667, 1.0, 0.5216], ["Si", 0.8333, 0.3333, 0.5216], ["Si", 0.0, 0.6667, 0.5216], ["Si", 0.0, 0.1667, 0.5216], ["C", 0.1667, 0.6667, 0.5069], ["C", 0.3333, 0.0, 0.5069], ["C", 0.1667, 0.1667, 0.5069], ["C", 0.3333, 0.5, 0.5069], ["C", 0.5, 0.8333, 0.5069], ["C", 0.5, 0.3333, 0.5069], ["C", 0.6667, 0.6667, 0.5069], ["C", 0.8333, 0.0, 0.5069], ["C", 0.6667, 0.1667, 0.5069], ["C", 0.8333, 0.5, 0.5069], ["C", 0.0, 0.8333, 0.5069], ["C", 0.0, 0.3333, 0.5069], ["Si", 0.1667, 0.6667, 0.4629], ["Si", 0.3333, 0.0, 0.4629], ["Si", 0.1667, 0.1667, 0.4629], ["Si", 0.3333, 0.5, 0.4629], ["Si", 0.5, 0.8333, 0.4629], ["Si", 0.5, 0.3333, 0.4629], ["Si", 0.6667, 0.6667, 0.4629], ["Si", 0.8333, 0.0, 0.4629], ["Si", 0.6667, 0.1667, 0.4629], ["Si", 0.8333, 0.5, 0.4629], ["Si", 0.0, 0.8333, 0.4629], ["Si", 0.0, 0.3333, 0.4629], ["C", 1.0, 0.5, 0.4484], ["C", 0.1667, 0.8333, 0.4484], ["C", 0.0, 0.0, 0.4484], ["C", 0.1667, 0.3333, 0.4484], ["C", 0.3333, 0.6667, 0.4484], ["C", 0.3333, 0.1667, 0.4484], ["C", 0.5, 0.5, 0.4484], ["C", 0.6667, 0.8333, 0.4484], ["C", 0.5, 1.0, 0.4484], ["C", 0.6667, 0.3333, 0.4484], ["C", 0.8333, 0.6667, 0.4484], ["C", 0.8333, 0.1667, 0.4484], ["Si", 1.0, 0.5, 0.4042], ["Si", 0.1667, 0.8333, 0.4042], ["Si", 0.0, 0.0, 0.4042], ["Si", 0.1667, 0.3333, 0.4042], ["Si", 0.3333, 0.6667, 0.4042], ["Si", 0.3333, 0.1667, 0.4042], ["Si", 0.5, 0.5, 0.4042], ["Si", 0.6667, 0.8333, 0.4042], ["Si", 0.5, 1.0, 0.4042], ["Si", 0.6667, 0.3333, 0.4042], ["Si", 0.8333, 0.6667, 0.4042], ["Si", 0.8333, 0.1667, 0.4042], ["C", 0.1667, 0.6667, 0.3895], ["C", 0.3333, 0.0, 0.3895], ["C", 0.1667, 0.1667, 0.3895], ["C", 0.3333, 0.5, 0.3895], ["C", 0.5, 0.8333, 0.3895], ["C", 0.5, 0.3333, 0.3895], ["C", 0.6667, 0.6667, 0.3895], ["C", 0.8333, 0.0, 0.3895], ["C", 0.6667, 0.1667, 0.3895], ["C", 0.8333, 0.5, 0.3895], ["C", 0.0, 0.8333, 0.3895], ["C", 0.0, 0.3333, 0.3895], ["H", 0.1667, 0.6667, 0.3645], ["H", 0.3333, 0.0, 0.3645], ["H", 0.1667, 0.1667, 0.3645], ["H", 0.3333, 0.5, 0.3645], ["H", 0.5, 0.8333, 0.3645], ["H", 0.5, 0.3333, 0.3645], ["H", 0.6667, 0.6667, 0.3645], ["H", 0.8333, 0.0, 0.3645], ["H", 0.6667, 0.1667, 0.3645], ["H", 0.8333, 0.5, 0.3645], ["H", 0.0, 0.8333, 0.3645], ["H", 0.0, 0.3333, 0.3645], ["Si", 0.0033, 0.5013, 0.9998], ["Si", 0.1725, 0.835, 0.999], ["Si", 0.0035, 0.0021, 0.0004], ["Si", 0.1683, 0.3328, 0.0018], ["Si", 0.3345, 0.6678, 0.999], ["Si", 0.3353, 0.1686, 0.9983], ["Si", 0.5036, 0.5027, 0.0004], ["Si", 0.6681, 0.8387, 0.9997], ["Si", 0.5027, 0.0025, 0.9991], ["Si", 0.6663, 0.3327, 0.0006], ["Si", 0.8334, 0.6705, 0.9992], ["Si", 0.8378, 0.174, 0.0019], ["C", 0.1685, 0.6681, 0.0141], ["C", 0.3364, 0.0027, 0.0136], ["C", 0.1699, 0.1663, 0.0152], ["C", 0.3359, 0.5025, 0.0141], ["C", 0.5006, 0.8351, 0.014], ["C", 0.5005, 0.3339, 0.0146], ["C", 0.669, 0.6718, 0.0143], ["C", 0.8364, 0.0033, 0.0143], ["C", 0.6677, 0.1676, 0.0152], ["C", 0.8347, 0.5024, 0.0131], ["C", 0.0034, 0.8342, 0.0135], ["C", 0.0038, 0.3379, 0.016], ["Si", 0.167, 0.6669, 0.0584], ["Si", 0.3339, 0.0007, 0.0581], ["Si", 0.1676, 0.1662, 0.0588], ["Si", 0.3338, 0.5007, 0.0584], ["Si", 0.4998, 0.8335, 0.0583], ["Si", 0.4994, 0.3326, 0.0586], ["Si", 0.667, 0.6677, 0.0585], ["Si", 0.8339, 0.0004, 0.0586], ["Si", 0.6662, 0.1664, 0.0589], ["Si", 0.8335, 0.5005, 0.0581], ["Si", 0.0008, 0.8334, 0.0582], ["Si", 0.0007, 0.3344, 0.0592], ["C", 0.1667, 0.5, 0.0733], ["C", 0.3333, 0.8333, 0.0733], ["C", 0.1667, 1.0, 0.0733], ["C", 0.3333, 0.3333, 0.0733], ["C", 0.5, 0.6667, 0.0733], ["C", 0.5, 0.1667, 0.0733], ["C", 0.6667, 0.5, 0.0733], ["C", 0.8333, 0.8333, 0.0733], ["C", 0.6667, 1.0, 0.0733], ["C", 0.8333, 0.3333, 0.0733], ["C", 0.0, 0.6667, 0.0733], ["C", 0.0, 0.1667, 0.0733], ["Si", 0.1667, 0.5, 0.1174], ["Si", 0.3333, 0.8333, 0.1174], ["Si", 0.1667, 1.0, 0.1174], ["Si", 0.3333, 0.3333, 0.1174], ["Si", 0.5, 0.6667, 0.1174], ["Si", 0.5, 0.1667, 0.1174], ["Si", 0.6667, 0.5, 0.1174], ["Si", 0.8333, 0.8333, 0.1174], ["Si", 0.6667, 1.0, 0.1174], ["Si", 0.8333, 0.3333, 0.1174], ["Si", 0.0, 0.6667, 0.1174], ["Si", 0.0, 0.1667, 0.1174], ["C", 0.1667, 0.6667, 0.1321], ["C", 0.3333, 0.0, 0.1321], ["C", 0.1667, 0.1667, 0.1321], ["C", 0.3333, 0.5, 0.1321], ["C", 0.5, 0.8333, 0.1321], ["C", 0.5, 0.3333, 0.1321], ["C", 0.6667, 0.6667, 0.1321], ["C", 0.8333, 0.0, 0.1321], ["C", 0.6667, 0.1667, 0.1321], ["C", 0.8333, 0.5, 0.1321], ["C", 0.0, 0.8333, 0.1321], ["C", 0.0, 0.3333, 0.1321], ["Si", 0.1667, 0.6667, 0.1762], ["Si", 0.3333, 0.0, 0.1762], ["Si", 0.1667, 0.1667, 0.1762], ["Si", 0.3333, 0.5, 0.1762], ["Si", 0.5, 0.8333, 0.1762], ["Si", 0.5, 0.3333, 0.1762], ["Si", 0.6667, 0.6667, 0.1762], ["Si", 0.8333, 0.0, 0.1762], ["Si", 0.6667, 0.1667, 0.1762], ["Si", 0.8333, 0.5, 0.1762], ["Si", 0.0, 0.8333, 0.1762], ["Si", 0.0, 0.3333, 0.1762], ["C", 1.0, 0.5, 0.1907], ["C", 0.1667, 0.8333, 0.1907], ["C", 0.0, 0.0, 0.1907], ["C", 0.1667, 0.3333, 0.1907], ["C", 0.3333, 0.6667, 0.1907], ["C", 0.3333, 0.1667, 0.1907], ["C", 0.5, 0.5, 0.1907], ["C", 0.6667, 0.8333, 0.1907], ["C", 0.5, 1.0, 0.1907], ["C", 0.6667, 0.3333, 0.1907], ["C", 0.8333, 0.6667, 0.1907], ["C", 0.8333, 0.1667, 0.1907], ["Si", 1.0, 0.5, 0.2349], ["Si", 0.1667, 0.8333, 0.2349], ["Si", 0.0, 0.0, 0.2349], ["Si", 0.1667, 0.3333, 0.2349], ["Si", 0.3333, 0.6667, 0.2349], ["Si", 0.3333, 0.1667, 0.2349], ["Si", 0.5, 0.5, 0.2349], ["Si", 0.6667, 0.8333, 0.2349], ["Si", 0.5, 1.0, 0.2349], ["Si", 0.6667, 0.3333, 0.2349], ["Si", 0.8333, 0.6667, 0.2349], ["Si", 0.8333, 0.1667, 0.2349], ["C", 0.1667, 0.6667, 0.2496], ["C", 0.3333, 0.0, 0.2496], ["C", 0.1667, 0.1667, 0.2496], ["C", 0.3333, 0.5, 0.2496], ["C", 0.5, 0.8333, 0.2496], ["C", 0.5, 0.3333, 0.2496], ["C", 0.6667, 0.6667, 0.2496], ["C", 0.8333, 0.0, 0.2496], ["C", 0.6667, 0.1667, 0.2496], ["C", 0.8333, 0.5, 0.2496], ["C", 0.0, 0.8333, 0.2496], ["C", 0.0, 0.3333, 0.2496], ["H", 0.1667, 0.6667, 0.2745], ["H", 0.3333, 0.0, 0.2745], ["H", 0.1667, 0.1667, 0.2745], ["H", 0.3333, 0.5, 0.2745], ["H", 0.5, 0.8333, 0.2745], ["H", 0.5, 0.3333, 0.2745], ["H", 0.6667, 0.6667, 0.2745], ["H", 0.8333, 0.0, 0.2745], ["H", 0.6667, 0.1667, 0.2745], ["H", 0.8333, 0.5, 0.2745], ["H", 0.0, 0.8333, 0.2745], ["H", 0.0, 0.3333, 0.2745], ["O", 0.1011, 0.6313, 0.9072], ["Zr", 0.5967, 0.6956, 0.77], ["Zr", 0.6716, 0.1698, 0.9324], ["O", 0.6008, 0.6501, 0.847], ["Zr", 0.8545, 0.8119, 0.7088], ["Si", 0.8144, 0.6946, 0.924], ["O", 0.6683, 0.8537, 0.9617], ["Zr", 0.789, 0.3686, 0.7676], ["O", 0.1902, 0.8437, 0.9604], ["O", 0.7714, 0.9081, 0.7399], ["O", 0.4676, 0.7352, 0.8041], ["Zr", 0.4111, 0.2022, 0.7611], ["O", 0.7957, 0.0558, 0.9164], ["O", 0.0951, 0.3883, 0.9138], ["O", 0.3872, 0.4049, 0.9034], ["O", 0.8252, 0.1556, 0.6774], ["O", 0.9519, 0.4431, 0.8539], ["O", 0.8714, 0.6519, 0.8557], ["O", 0.5384, 0.5085, 0.7931], ["O", 0.6623, 0.3394, 0.6756], ["Zr", 0.9705, 0.0377, 0.772], ["O", 0.8452, 0.193, 0.9641], ["O", 0.3328, 0.139, 0.8512], ["O", 0.4998, 0.9079, 0.7522], ["O", 0.3404, 0.0393, 0.7285], ["O", 0.4874, 0.4927, 0.6758], ["O", 0.4845, 0.0037, 0.6795], ["O", 0.1565, 0.3134, 0.9646], ["O", 0.9525, 0.0807, 0.8171], ["Si", 0.6811, 0.8862, 0.9247], ["O", 0.9826, 0.7077, 0.7195], ["O", 0.1916, 0.754, 0.8267], ["Si", 0.0065, 0.7241, 0.758], ["O", 0.5932, 0.3965, 0.8454], ["O", 0.8286, 0.6817, 0.9612], ["O", 0.2614, 0.9088, 0.8986], ["O", 0.1679, 0.7359, 0.7585], ["O", 0.4615, 0.6498, 0.7348], ["Zr", 0.3189, 0.778, 0.9235], ["O", 0.6774, 0.8403, 0.6806], ["Zr", 0.0136, 0.1793, 0.9345], ["O", 0.8752, 0.281, 0.7954], ["O", 0.8477, 0.3682, 0.9132], ["O", 0.7181, 0.5294, 0.9108], ["O", 0.007, 0.8782, 0.7583], ["O", 0.9256, 0.4474, 0.731], ["O", 0.011, 0.008, 0.9615], ["O", 0.8896, 0.5888, 0.7783], ["O", 0.5124, 0.0099, 0.9603], ["O", 0.0236, 0.1785, 0.7386], ["Zr", 0.1729, 0.157, 0.8337], ["O", 0.2038, 0.8542, 0.6783], ["O", 0.3388, 0.6594, 0.8803], ["Zr", 0.1609, 0.9798, 0.9286], ["O", 0.7625, 0.1702, 0.7362], ["O", 0.3626, 0.0311, 0.7924], ["Zr", 0.506, 0.361, 0.9308], ["O", 0.7033, 0.6319, 0.7345], ["Zr", 0.5175, 0.7991, 0.8512], ["Zr", 0.6199, 0.4527, 0.7068], ["O", 0.3482, 0.4054, 0.8388], ["Si", 0.0128, 0.4761, 0.9247], ["O", 0.307, 0.6489, 0.6795], ["Si", 0.339, 0.0138, 0.6922], ["Zr", 0.8305, 0.8288, 0.8405], ["O", 0.3322, 0.676, 0.9606], ["Zr", 0.7722, 0.4311, 0.8716], ["O", 0.0877, 0.2722, 0.8573], ["O", 0.7278, 0.7751, 0.9108], ["Zr", 0.3494, 0.8394, 0.7903], ["O", 0.5135, 0.4983, 0.9629], ["O", 0.7014, 0.2154, 0.8545], ["O", 0.0025, 0.4939, 0.6757], ["O", 0.5627, 0.2313, 0.9053], ["O", 0.6124, 0.3123, 0.7379], ["O", 0.4048, 0.356, 0.7299], ["O", 0.7289, 0.9334, 0.8555], ["Zr", 0.6402, 0.9777, 0.7189], ["O", 0.7874, 0.819, 0.7963], ["Zr", 0.5026, 0.1504, 0.8322], ["Zr", 0.9618, 0.2899, 0.7121], ["O", 0.5865, 0.2685, 0.7929], ["Zr", 0.2583, 0.4426, 0.8793], ["Zr", 0.0915, 0.7634, 0.8626], ["Zr", 0.8918, 0.2383, 0.8382], ["O", 0.6528, 0.3159, 0.9623], ["O", 0.7953, 0.6453, 0.6764], ["O", 0.1257, 0.1237, 0.907], ["O", 0.9857, 0.9683, 0.6784], ["O", 0.9778, 0.7994, 0.9111], ["O", 0.477, 0.9472, 0.8341], ["Si", 0.5223, 0.4884, 0.8307], ["O", 0.0108, 0.5022, 0.9616], ["O", 0.2032, 0.1614, 0.7871], ["O", 0.0531, 0.9279, 0.847], ["O", 0.3352, 0.1685, 0.9589], ["Zr", 0.3326, 0.4795, 0.7096], ["O", 0.3355, 0.1473, 0.675], ["Zr", 0.1236, 0.6298, 0.7101], ["O", 0.1544, 0.331, 0.6782], ["O", 0.163, 0.4801, 0.7284], ["O", 0.5355, 0.8721, 0.9086]]}, "definitions": "The barrier for holes is the channel's valence edge less the insulator's, and that for electrons is the insulator's conduction edge less the channel's. By our own rule, the glass's valence edge passes over one filled level for every 20 anions, which in oxides usually puts it 0.2 to 0.7 eV under the highest, and with nitrogen can put it further. Its conduction edge passes over up to as many empty levels that are spread over fewer than ten atoms.", "run_times": ["r²SCAN and HSE06 on the channel's crystal (8 atoms): 8 s on 16 vCPUs (Intel Xeon).", "melt, quench and vibrations of the glass with PET-MAD, 6 runs (105 atoms): 1,976 to 2,163 s each on 4 vCPUs (AMD EPYC).", "r²SCAN relaxation of the glass in the DFT code, 6 runs (105 atoms): 172 to 545 s each on 16 vCPUs (AMD EPYC, Intel Xeon).", "levels of the glass in the DFT code, once with HSE06 and twice with dielectric-dependent PBE0, 6 runs (105 atoms): 219 to 463 s each on 16 vCPUs (AMD EPYC, Intel Xeon).", "melt and quench of the insulator on the channel with PET-MAD, 10 runs (270 atoms): 1,200 to 1,370 s each on 16 vCPUs (AMD EPYC).", "r²SCAN relaxation of the stack in the DFT code, 10 runs (366 atoms): 164 to 608 s each on 16 vCPUs (AMD EPYC, Intel Xeon)."]}